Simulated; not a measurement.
{"material": "amorphous Hf₀.₈Ca₀.₂O₁.₈ on GaN", "family": "amorphous insulators on GaN and silicon carbide", "design": {"channel": "GaN", "host": "Hf", "guest": "Ca", "share": 0.2, "nitrogen": 0}, "what": "one periodic stack of amorphous Hf₀.₈Ca₀.₂O₁.₈ and GaN(0001), with two interfaces", "formula": "Ca8Ga120Hf32H18N120O81", "method": "Quenched from the melt with the learned potential PET-MAD, and partly relaxed in r²SCAN with the channel's inner planes held. The barriers use this stack's line-up, HSE06 edges for the channel, and dielectric-dependent PBE0 edges for the vibrating glass. The channel is two mirrored halves, whose backs are capped with hydrogen and face each other across a gap.", "check_against_measurements": {"summary": "Barriers for holes were compared with 18 photoemission values from three groups, mostly of simple oxides on GaN. A change of insulator within one group's values was 0.63 eV off, against 1.03 eV for predicting no change, but among the metal oxides alone it was hardly better than predicting no change. Barriers for electrons failed the same check (1.6 eV off, no better than no change), and oxynitrides, the interface's own dipole and the other properties are unchecked.", "properties": {"barrier for holes": {"bar": "missed, with an error in a change of 0.63 eV, where 0.5 was allowed and predicting no change gives 1.03", "least_change_taken_as_resolved": "0.65 eV"}}, "failed": {"barrier for electrons": "an error in a change of 1.63 eV, against a bar of 0.50 and 1.60 for predicting no change"}}, "caveats": ["The hybrid's gaps of these glasses can miss those of real films by about 2 eV either way. Silica's is 9.9 eV against a measured 8.9 (Afanas'ev and Stesmans, 2000), and MgO's barriers on GaN are 2.3 eV for holes and 0.1 for electrons, against a measured 1.2 and 2.8 (Supardan and colleagues, 2019)."], "caution": "Some of these results are doubtful; see the notes after them.", "against_photoemission": "This very pair wasn't compared. In the check's HfO₂ on GaN, the barrier for holes is 0.31 eV above the median of 2 series of measurements (whose values span 1.3 eV). This design may miss by another amount.", "quench_ps": 13.8, "barriers_ev": {"electrons": 1.746, "holes": 1.336}, "r2scan_gap_at_one_k_point_ev": 2.311, "largest_force_left_ev_angstrom": 0.06, "structure_from_learned_potential": {"lattice_angstrom": [[9.567, 5.524, 0.0], [-9.567, 5.524, 0.0], [0.0, 0.0, 46.909]], "sites_fractional": [["Ga", 0.9944, 0.4961, 0.6], ["Ga", 0.1664, 0.8396, 0.5994], ["Ga", 0.0001, 0.0066, 0.5967], ["Ga", 0.1706, 0.3393, 0.5969], ["Ga", 0.3337, 0.669, 0.5997], ["Ga", 0.3328, 0.1684, 0.5986], ["Ga", 0.4997, 0.5031, 0.6], ["Ga", 0.6661, 0.8337, 0.5988], ["Ga", 0.4992, 0.9994, 0.5963], ["Ga", 0.6623, 0.3306, 0.5979], ["Ga", 0.8356, 0.6682, 0.5971], ["Ga", 0.8318, 0.168, 0.5984], ["N", 0.1641, 0.668, 0.5872], ["N", 0.333, 0.0018, 0.5843], ["N", 0.1697, 0.172, 0.5839], ["N", 0.3358, 0.5056, 0.5847], ["N", 0.4985, 0.8321, 0.5844], ["N", 0.4985, 0.3365, 0.5853], ["N", 0.6656, 0.6671, 0.585], ["N", 0.8307, 0.0011, 0.5847], ["N", 0.6662, 0.1661, 0.584], ["N", 0.8304, 0.4965, 0.5844], ["N", 0.0021, 0.8399, 0.5841], ["N", 0.0005, 0.3344, 0.5846], ["Ga", 0.1663, 0.6668, 0.544], ["Ga", 0.3328, 0.0, 0.5428], ["Ga", 0.1675, 0.1675, 0.5425], ["Ga", 0.3343, 0.5012, 0.543], ["Ga", 0.4998, 0.8326, 0.5428], ["Ga", 0.4998, 0.3341, 0.5433], ["Ga", 0.6661, 0.6665, 0.5433], ["Ga", 0.8326, 1.0, 0.5429], ["Ga", 0.667, 0.1668, 0.5426], ["Ga", 0.8332, 0.4993, 0.5429], ["Ga", 0.0006, 0.8342, 0.5427], ["Ga", 0.9999, 0.3337, 0.543], ["N", 0.0, 0.5, 0.5291], ["N", 0.1667, 0.8333, 0.5291], ["N", 0.0, 0.0, 0.5291], ["N", 0.1667, 0.3333, 0.5291], ["N", 0.3333, 0.6667, 0.5291], ["N", 0.3333, 0.1667, 0.5291], ["N", 0.5, 0.5, 0.5291], ["N", 0.6667, 0.8333, 0.5291], ["N", 0.5, 0.0, 0.5291], ["N", 0.6667, 0.3333, 0.5291], ["N", 0.8333, 0.6667, 0.5291], ["N", 0.8333, 0.1667, 0.5291], ["Ga", 0.0, 0.5, 0.4874], ["Ga", 0.1667, 0.8333, 0.4874], ["Ga", 0.0, 0.0, 0.4874], ["Ga", 0.1667, 0.3333, 0.4874], ["Ga", 0.3333, 0.6667, 0.4874], ["Ga", 0.3333, 0.1667, 0.4874], ["Ga", 0.5, 0.5, 0.4874], ["Ga", 0.6667, 0.8333, 0.4874], ["Ga", 0.5, 0.0, 0.4874], ["Ga", 0.6667, 0.3333, 0.4874], ["Ga", 0.8333, 0.6667, 0.4874], ["Ga", 0.8333, 0.1667, 0.4874], ["N", 0.1667, 0.6667, 0.4738], ["N", 0.3333, 1.0, 0.4738], ["N", 0.1667, 0.1667, 0.4738], ["N", 0.3333, 0.5, 0.4738], ["N", 0.5, 0.8333, 0.4738], ["N", 0.5, 0.3333, 0.4738], ["N", 0.6667, 0.6667, 0.4738], ["N", 0.8333, 1.0, 0.4738], ["N", 0.6667, 0.1667, 0.4738], ["N", 0.8333, 0.5, 0.4738], ["N", 0.0, 0.8333, 0.4738], ["N", 1.0, 0.3333, 0.4738], ["Ga", 0.1667, 0.6667, 0.432], ["Ga", 0.3333, 1.0, 0.432], ["Ga", 0.1667, 0.1667, 0.432], ["Ga", 0.3333, 0.5, 0.432], ["Ga", 0.5, 0.8333, 0.432], ["Ga", 0.5, 0.3333, 0.432], ["Ga", 0.6667, 0.6667, 0.432], ["Ga", 0.8333, 1.0, 0.432], ["Ga", 0.6667, 0.1667, 0.432], ["Ga", 0.8333, 0.5, 0.432], ["Ga", 0.0, 0.8333, 0.432], ["Ga", 1.0, 0.3333, 0.432], ["N", 0.0, 0.5, 0.4184], ["N", 0.1667, 0.8333, 0.4184], ["N", 0.0, 0.0, 0.4184], ["N", 0.1667, 0.3333, 0.4184], ["N", 0.3333, 0.6667, 0.4184], ["N", 0.3333, 0.1667, 0.4184], ["N", 0.5, 0.5, 0.4184], ["N", 0.6667, 0.8333, 0.4184], ["N", 0.5, 0.0, 0.4184], ["N", 0.6667, 0.3333, 0.4184], ["N", 0.8333, 0.6667, 0.4184], ["N", 0.8333, 0.1667, 0.4184], ["Ga", 0.0, 0.5, 0.3767], ["Ga", 0.1667, 0.8333, 0.3767], ["Ga", 0.0, 0.0, 0.3767], ["Ga", 0.1667, 0.3333, 0.3767], ["Ga", 0.3333, 0.6667, 0.3767], ["Ga", 0.3333, 0.1667, 0.3767], ["Ga", 0.5, 0.5, 0.3767], ["Ga", 0.6667, 0.8333, 0.3767], ["Ga", 0.5, 0.0, 0.3767], ["Ga", 0.6667, 0.3333, 0.3767], ["Ga", 0.8333, 0.6667, 0.3767], ["Ga", 0.8333, 0.1667, 0.3767], ["N", 0.1667, 0.6667, 0.363], ["N", 0.3333, 1.0, 0.363], ["N", 0.1667, 0.1667, 0.363], ["N", 0.3333, 0.5, 0.363], ["N", 0.5, 0.8333, 0.363], ["N", 0.5, 0.3333, 0.363], ["N", 0.6667, 0.6667, 0.363], ["N", 0.8333, 1.0, 0.363], ["N", 0.6667, 0.1667, 0.363], ["N", 0.8333, 0.5, 0.363], ["N", 0.0, 0.8333, 0.363], ["N", 1.0, 0.3333, 0.363], ["H", 0.3333, 1.0, 0.3413], ["H", 0.1667, 0.1667, 0.3413], ["H", 0.3333, 0.5, 0.3413], ["H", 0.5, 0.8333, 0.3413], ["H", 0.6667, 0.6667, 0.3413], ["H", 0.6667, 0.1667, 0.3413], ["H", 0.8333, 0.5, 0.3413], ["H", 0.0, 0.8333, 0.3413], ["H", 1.0, 0.3333, 0.3413], ["Ga", 0.9959, 0.5047, 0.001], ["Ga", 0.1639, 0.8362, 0.0004], ["Ga", 0.0011, 0.002, 0.9993], ["Ga", 0.1687, 0.3401, 0.0005], ["Ga", 0.336, 0.6691, 0.9988], ["Ga", 0.3324, 0.1717, 0.0004], ["Ga", 0.4983, 0.4997, 0.0013], ["Ga", 0.67, 0.8396, 0.0015], ["Ga", 0.4962, 0.0003, 0.9993], ["Ga", 0.6629, 0.3334, 0.0013], ["Ga", 0.8336, 0.6686, 0.0012], ["Ga", 0.837, 0.1714, 0.0014], ["N", 0.1687, 0.67, 0.0124], ["N", 0.333, 0.0024, 0.0137], ["N", 0.1637, 0.1703, 0.0132], ["N", 0.3333, 0.505, 0.0146], ["N", 0.5001, 0.8362, 0.0132], ["N", 0.4976, 0.3338, 0.0149], ["N", 0.6666, 0.6704, 0.0132], ["N", 0.8365, 0.0038, 0.0142], ["N", 0.6648, 0.1644, 0.0129], ["N", 0.8301, 0.5015, 0.0151], ["N", 0.9984, 0.8362, 0.0144], ["N", 0.0013, 0.3398, 0.0143], ["Ga", 0.1675, 0.6671, 0.0548], ["Ga", 0.3336, 0.0004, 0.0552], ["Ga", 0.1661, 0.167, 0.0551], ["Ga", 0.3332, 0.5008, 0.0556], ["Ga", 0.4995, 0.8335, 0.0552], ["Ga", 0.4996, 0.3332, 0.0559], ["Ga", 0.6667, 0.6669, 0.0553], ["Ga", 0.8345, 0.0006, 0.0556], ["Ga", 0.6662, 0.166, 0.0551], ["Ga", 0.833, 0.5001, 0.056], ["Ga", 1.0, 0.834, 0.0556], ["Ga", 0.0006, 0.3344, 0.0556], ["N", 0.0, 0.5, 0.069], ["N", 0.1667, 0.8333, 0.069], ["N", 0.0, 0.0, 0.069], ["N", 0.1667, 0.3333, 0.069], ["N", 0.3333, 0.6667, 0.069], ["N", 0.3333, 0.1667, 0.069], ["N", 0.5, 0.5, 0.069], ["N", 0.6667, 0.8333, 0.069], ["N", 0.5, 0.0, 0.069], ["N", 0.6667, 0.3333, 0.069], ["N", 0.8333, 0.6667, 0.069], ["N", 0.8333, 0.1667, 0.069], ["Ga", 0.0, 0.5, 0.1107], ["Ga", 0.1667, 0.8333, 0.1107], ["Ga", 0.0, 0.0, 0.1107], ["Ga", 0.1667, 0.3333, 0.1107], ["Ga", 0.3333, 0.6667, 0.1107], ["Ga", 0.3333, 0.1667, 0.1107], ["Ga", 0.5, 0.5, 0.1107], ["Ga", 0.6667, 0.8333, 0.1107], ["Ga", 0.5, 0.0, 0.1107], ["Ga", 0.6667, 0.3333, 0.1107], ["Ga", 0.8333, 0.6667, 0.1107], ["Ga", 0.8333, 0.1667, 0.1107], ["N", 0.1667, 0.6667, 0.1244], ["N", 0.3333, 1.0, 0.1244], ["N", 0.1667, 0.1667, 0.1244], ["N", 0.3333, 0.5, 0.1244], ["N", 0.5, 0.8333, 0.1244], ["N", 0.5, 0.3333, 0.1244], ["N", 0.6667, 0.6667, 0.1244], ["N", 0.8333, 1.0, 0.1244], ["N", 0.6667, 0.1667, 0.1244], ["N", 0.8333, 0.5, 0.1244], ["N", 0.0, 0.8333, 0.1244], ["N", 1.0, 0.3333, 0.1244], ["Ga", 0.1667, 0.6667, 0.1661], ["Ga", 0.3333, 1.0, 0.1661], ["Ga", 0.1667, 0.1667, 0.1661], ["Ga", 0.3333, 0.5, 0.1661], ["Ga", 0.5, 0.8333, 0.1661], ["Ga", 0.5, 0.3333, 0.1661], ["Ga", 0.6667, 0.6667, 0.1661], ["Ga", 0.8333, 1.0, 0.1661], ["Ga", 0.6667, 0.1667, 0.1661], ["Ga", 0.8333, 0.5, 0.1661], ["Ga", 0.0, 0.8333, 0.1661], ["Ga", 1.0, 0.3333, 0.1661], ["N", 0.0, 0.5, 0.1797], ["N", 0.1667, 0.8333, 0.1797], ["N", 0.0, 0.0, 0.1797], ["N", 0.1667, 0.3333, 0.1797], ["N", 0.3333, 0.6667, 0.1797], ["N", 0.3333, 0.1667, 0.1797], ["N", 0.5, 0.5, 0.1797], ["N", 0.6667, 0.8333, 0.1797], ["N", 0.5, 0.0, 0.1797], ["N", 0.6667, 0.3333, 0.1797], ["N", 0.8333, 0.6667, 0.1797], ["N", 0.8333, 0.1667, 0.1797], ["Ga", 0.0, 0.5, 0.2215], ["Ga", 0.1667, 0.8333, 0.2215], ["Ga", 0.0, 0.0, 0.2215], ["Ga", 0.1667, 0.3333, 0.2215], ["Ga", 0.3333, 0.6667, 0.2215], ["Ga", 0.3333, 0.1667, 0.2215], ["Ga", 0.5, 0.5, 0.2215], ["Ga", 0.6667, 0.8333, 0.2215], ["Ga", 0.5, 0.0, 0.2215], ["Ga", 0.6667, 0.3333, 0.2215], ["Ga", 0.8333, 0.6667, 0.2215], ["Ga", 0.8333, 0.1667, 0.2215], ["N", 0.1667, 0.6667, 0.2351], ["N", 0.3333, 1.0, 0.2351], ["N", 0.1667, 0.1667, 0.2351], ["N", 0.3333, 0.5, 0.2351], ["N", 0.5, 0.8333, 0.2351], ["N", 0.5, 0.3333, 0.2351], ["N", 0.6667, 0.6667, 0.2351], ["N", 0.8333, 1.0, 0.2351], ["N", 0.6667, 0.1667, 0.2351], ["N", 0.8333, 0.5, 0.2351], ["N", 0.0, 0.8333, 0.2351], ["N", 1.0, 0.3333, 0.2351], ["H", 0.3333, 1.0, 0.2569], ["H", 0.1667, 0.1667, 0.2569], ["H", 0.3333, 0.5, 0.2569], ["H", 0.5, 0.8333, 0.2569], ["H", 0.6667, 0.6667, 0.2569], ["H", 0.6667, 0.1667, 0.2569], ["H", 0.8333, 0.5, 0.2569], ["H", 0.0, 0.8333, 0.2569], ["H", 1.0, 0.3333, 0.2569], ["O", 0.2728, 0.6166, 0.8614], ["O", 0.6268, 0.2282, 0.8703], ["O", 0.4144, 0.6863, 0.6921], ["Hf", 0.5658, 0.2644, 0.7772], ["Ca", 0.2866, 0.3832, 0.7913], ["Hf", 0.0082, 0.3686, 0.9389], ["O", 0.8972, 0.2572, 0.6893], ["O", 0.3015, 0.0886, 0.6897], ["Hf", 0.8878, 0.9139, 0.7115], ["O", 0.5643, 0.0987, 0.756], ["O", 0.1775, 0.1294, 0.7966], ["O", 0.4328, 0.9, 0.8629], ["Hf", 0.7845, 0.2071, 0.8852], ["Ca", 0.2946, 0.2729, 0.7155], ["O", 0.3797, 0.2321, 0.854], ["O", 0.8039, 0.3291, 0.8044], ["O", 0.4915, 0.9846, 0.636], ["Hf", 0.0251, 0.3122, 0.7254], ["O", 0.7601, 0.6301, 0.8054], ["O", 0.1498, 0.8512, 0.9618], ["O", 0.1467, 0.266, 0.7511], ["O", 0.1614, 0.8988, 0.9098], ["O", 0.2368, 0.9692, 0.8452], ["O", 0.896, 0.0753, 0.7351], ["Hf", 0.4505, 0.0808, 0.8487], ["O", 0.587, 0.8659, 0.7498], ["O", 0.8409, 0.8671, 0.9124], ["Ca", 0.188, 0.7843, 0.8714], ["Ca", 0.6929, 0.0801, 0.7204], ["Hf", 0.5026, 0.9276, 0.7809], ["O", 0.489, 0.509, 0.64], ["O", 0.8513, 0.6715, 0.6348], ["O", 0.8742, 0.8869, 0.7933], ["Hf", 0.7816, 0.4832, 0.9376], ["O", 0.471, 0.4872, 0.9634], ["O", 0.8784, 0.186, 0.9627], ["Hf", 0.1786, 0.4251, 0.8744], ["Hf", 0.8008, 0.3453, 0.6645], ["Hf", 0.5146, 0.8452, 0.6626], ["O", 0.7281, 0.4469, 0.7606], ["O", 0.1765, 0.3783, 0.9614], ["O", 0.9817, 0.9826, 0.959], ["Hf", 0.3204, 0.0185, 0.9389], ["Hf", 0.4553, 0.749, 0.8394], ["Ca", 0.6996, 0.6675, 0.6618], ["O", 0.4854, 0.9728, 0.6898], ["O", 0.1759, 0.3741, 0.6912], ["O", 0.689, 0.8515, 0.6957], ["O", 0.8471, 0.6661, 0.9616], ["O", 0.7297, 0.6999, 0.7358], ["O", 0.0434, 0.0978, 0.6895], ["O", 0.6839, 0.0222, 0.9126], ["O", 0.3123, 0.1554, 0.9621], ["Hf", 0.1364, 0.0033, 0.6615], ["Hf", 0.3448, 0.5101, 0.6659], ["O", 0.4618, 0.9706, 0.9578], ["O", 0.3202, 0.8364, 0.756], ["Hf", 0.5341, 0.8528, 0.9363], ["O", 0.3688, 0.5896, 0.7561], ["O", 0.3332, 0.3915, 0.8981], ["O", 0.4372, 0.571, 0.8215], ["O", 0.163, 0.8639, 0.639], ["Hf", 0.8601, 0.0358, 0.9342], ["Hf", 0.907, 0.4443, 0.7699], ["O", 0.8433, 0.1842, 0.6379], ["Hf", 0.6974, 0.6767, 0.8941], ["Hf", 0.8606, 0.7203, 0.77], ["Hf", 0.0083, 0.0694, 0.7708], ["Hf", 0.4728, 0.1234, 0.6623], ["O", 0.3441, 0.7535, 0.8054], ["O", 0.1545, 0.2983, 0.8402], ["O", 0.621, 0.5054, 0.8657], ["O", 0.9178, 0.1299, 0.801], ["O", 0.0844, 0.4579, 0.7958], ["O", 0.0044, 0.6586, 0.7716], ["Hf", 0.1732, 0.1105, 0.8381], ["Hf", 0.8079, 0.9471, 0.83], ["O", 0.4897, 0.3607, 0.8018], ["O", 0.6846, 0.8882, 0.9618], ["O", 0.9766, 0.3753, 0.8642], ["O", 0.4234, 0.146, 0.9071], ["O", 0.8207, 0.5074, 0.6856], ["Hf", 0.5336, 0.6931, 0.727], ["O", 0.5297, 0.6895, 0.9137], ["O", 0.6568, 0.8326, 0.6383], ["O", 0.0862, 0.5066, 0.7399], ["O", 0.9785, 0.8403, 0.6847], ["O", 0.9996, 0.9081, 0.7462], ["O", 0.9679, 0.4737, 0.6393], ["O", 0.478, 0.4965, 0.7001], ["O", 0.8503, 0.2823, 0.7446], ["Hf", 0.2269, 0.6413, 0.7693], ["O", 0.6354, 0.286, 0.6371], ["O", 0.6118, 0.8993, 0.8133], ["O", 0.1838, 0.3613, 0.6371], ["O", 0.6581, 0.3379, 0.9631], ["O", 0.6168, 0.4858, 0.9175], ["Ca", 0.6429, 0.4335, 0.7159], ["O", 0.6644, 0.7681, 0.8558], ["Hf", 0.0165, 0.2187, 0.6594], ["Hf", 0.3567, 0.5083, 0.9362], ["Ca", 0.0097, 0.6695, 0.6629], ["O", 0.3742, 0.684, 0.9584], ["O", 0.173, 0.4974, 0.9145], ["Hf", 0.588, 0.5286, 0.8255], ["O", 0.4437, 0.2508, 0.7452], ["O", 0.9681, 0.4978, 0.9616], ["O", 0.8421, 0.3634, 0.9151], ["O", 0.3269, 0.1506, 0.638], ["O", 0.981, 0.9882, 0.8507], ["O", 0.8752, 0.6587, 0.9061], ["O", 0.3522, 0.6738, 0.6404], ["Ca", 0.3696, 0.0164, 0.7279], ["Hf", 0.9861, 0.8222, 0.9339], ["O", 0.0222, 0.0575, 0.6357], ["Hf", 0.4789, 0.329, 0.8904], ["Hf", 0.9478, 0.297, 0.8233], ["O", 0.6195, 0.2402, 0.6911], ["O", 0.4957, 0.092, 0.8077], ["O", 0.9644, 0.2051, 0.9091], ["O", 0.8067, 0.1158, 0.8498]]}, "structure_after_r2scan": {"lattice_angstrom": [[9.567, 5.524, 0.0], [-9.567, 5.524, 0.0], [0.0, 0.0, 46.909]], "sites_fractional": [["Ga", 0.9955, 0.4938, 0.5997], ["Ga", 0.1675, 0.8371, 0.5992], ["Ga", 0.0018, 0.0046, 0.5964], ["Ga", 0.1718, 0.3374, 0.5967], ["Ga", 0.3346, 0.6668, 0.5997], ["Ga", 0.3341, 0.1662, 0.5986], ["Ga", 0.5008, 0.5012, 0.5996], ["Ga", 0.6672, 0.8321, 0.5985], ["Ga", 0.5005, 0.9974, 0.5962], ["Ga", 0.6639, 0.3286, 0.5981], ["Ga", 0.8361, 0.6653, 0.5972], ["Ga", 0.8338, 0.1664, 0.5981], ["N", 0.1653, 0.6659, 0.5869], ["N", 0.3343, 1.0, 0.5842], ["N", 0.1713, 0.1704, 0.5839], ["N", 0.3369, 0.504, 0.5845], ["N", 0.4994, 0.8301, 0.5843], ["N", 0.4998, 0.3342, 0.5854], ["N", 0.6669, 0.6657, 0.5847], ["N", 0.8324, 0.9994, 0.5845], ["N", 0.6675, 0.1644, 0.584], ["N", 0.8313, 0.494, 0.5843], ["N", 0.0026, 0.8373, 0.5842], ["N", 0.0022, 0.3329, 0.5843], ["Ga", 0.1664, 0.6664, 0.544], ["Ga", 0.333, 0.9999, 0.5428], ["Ga", 0.1678, 0.1675, 0.5425], ["Ga", 0.3344, 0.5011, 0.543], ["Ga", 0.4998, 0.8323, 0.5428], ["Ga", 0.5, 0.3338, 0.5434], ["Ga", 0.6664, 0.6664, 0.5432], ["Ga", 0.8327, 0.9998, 0.5428], ["Ga", 0.6671, 0.1667, 0.5426], ["Ga", 0.8331, 0.4988, 0.543], ["Ga", 0.0005, 0.8339, 0.5428], ["Ga", 0.0002, 0.3336, 0.5429], ["N", 0.0, 0.5, 0.5291], ["N", 0.1667, 0.8333, 0.5291], ["N", 0.0, 0.0, 0.5291], ["N", 0.1667, 0.3333, 0.5291], ["N", 0.3333, 0.6667, 0.5291], ["N", 0.3333, 0.1667, 0.5291], ["N", 0.5, 0.5, 0.5291], ["N", 0.6667, 0.8333, 0.5291], ["N", 0.5, 0.0, 0.5291], ["N", 0.6667, 0.3333, 0.5291], ["N", 0.8333, 0.6667, 0.5291], ["N", 0.8333, 0.1667, 0.5291], ["Ga", 0.0, 0.5, 0.4874], ["Ga", 0.1667, 0.8333, 0.4874], ["Ga", 0.0, 0.0, 0.4874], ["Ga", 0.1667, 0.3333, 0.4874], ["Ga", 0.3333, 0.6667, 0.4874], ["Ga", 0.3333, 0.1667, 0.4874], ["Ga", 0.5, 0.5, 0.4874], ["Ga", 0.6667, 0.8333, 0.4874], ["Ga", 0.5, 0.0, 0.4874], ["Ga", 0.6667, 0.3333, 0.4874], ["Ga", 0.8333, 0.6667, 0.4874], ["Ga", 0.8333, 0.1667, 0.4874], ["N", 0.1667, 0.6667, 0.4738], ["N", 0.3333, 1.0, 0.4738], ["N", 0.1667, 0.1667, 0.4738], ["N", 0.3333, 0.5, 0.4738], ["N", 0.5, 0.8333, 0.4738], ["N", 0.5, 0.3333, 0.4738], ["N", 0.6667, 0.6667, 0.4738], ["N", 0.8333, 1.0, 0.4738], ["N", 0.6667, 0.1667, 0.4738], ["N", 0.8333, 0.5, 0.4738], ["N", 0.0, 0.8333, 0.4738], ["N", 1.0, 0.3333, 0.4738], ["Ga", 0.1667, 0.6667, 0.432], ["Ga", 0.3333, 1.0, 0.432], ["Ga", 0.1667, 0.1667, 0.432], ["Ga", 0.3333, 0.5, 0.432], ["Ga", 0.5, 0.8333, 0.432], ["Ga", 0.5, 0.3333, 0.432], ["Ga", 0.6667, 0.6667, 0.432], ["Ga", 0.8333, 1.0, 0.432], ["Ga", 0.6667, 0.1667, 0.432], ["Ga", 0.8333, 0.5, 0.432], ["Ga", 0.0, 0.8333, 0.432], ["Ga", 1.0, 0.3333, 0.432], ["N", 0.0, 0.5, 0.4184], ["N", 0.1667, 0.8333, 0.4184], ["N", 0.0, 0.0, 0.4184], ["N", 0.1667, 0.3333, 0.4184], ["N", 0.3333, 0.6667, 0.4184], ["N", 0.3333, 0.1667, 0.4184], ["N", 0.5, 0.5, 0.4184], ["N", 0.6667, 0.8333, 0.4184], ["N", 0.5, 0.0, 0.4184], ["N", 0.6667, 0.3333, 0.4184], ["N", 0.8333, 0.6667, 0.4184], ["N", 0.8333, 0.1667, 0.4184], ["Ga", 0.0, 0.5, 0.3767], ["Ga", 0.1667, 0.8333, 0.3767], ["Ga", 0.0, 0.0, 0.3767], ["Ga", 0.1667, 0.3333, 0.3767], ["Ga", 0.3333, 0.6667, 0.3767], ["Ga", 0.3333, 0.1667, 0.3767], ["Ga", 0.5, 0.5, 0.3767], ["Ga", 0.6667, 0.8333, 0.3767], ["Ga", 0.5, 0.0, 0.3767], ["Ga", 0.6667, 0.3333, 0.3767], ["Ga", 0.8333, 0.6667, 0.3767], ["Ga", 0.8333, 0.1667, 0.3767], ["N", 0.1667, 0.6667, 0.363], ["N", 0.3333, 1.0, 0.363], ["N", 0.1667, 0.1667, 0.363], ["N", 0.3333, 0.5, 0.363], ["N", 0.5, 0.8333, 0.363], ["N", 0.5, 0.3333, 0.363], ["N", 0.6667, 0.6667, 0.363], ["N", 0.8333, 1.0, 0.363], ["N", 0.6667, 0.1667, 0.363], ["N", 0.8333, 0.5, 0.363], ["N", 0.0, 0.8333, 0.363], ["N", 1.0, 0.3333, 0.363], ["H", 0.3333, 1.0, 0.3413], ["H", 0.1667, 0.1667, 0.3413], ["H", 0.3333, 0.5, 0.3413], ["H", 0.5, 0.8333, 0.3413], ["H", 0.6667, 0.6667, 0.3413], ["H", 0.6667, 0.1667, 0.3413], ["H", 0.8333, 0.5, 0.3413], ["H", 0.0, 0.8333, 0.3413], ["H", 1.0, 0.3333, 0.3413], ["Ga", 0.9956, 0.5015, 0.0004], ["Ga", 0.1635, 0.8335, 0.0002], ["Ga", 0.001, 0.9992, 0.9988], ["Ga", 0.1682, 0.338, 0.0002], ["Ga", 0.3359, 0.6666, 0.9982], ["Ga", 0.332, 0.1691, 0.9998], ["Ga", 0.4977, 0.4971, 0.0008], ["Ga", 0.6696, 0.8371, 0.001], ["Ga", 0.4961, 0.9976, 0.9988], ["Ga", 0.6627, 0.331, 0.001], ["Ga", 0.8335, 0.6655, 0.0006], ["Ga", 0.8369, 0.1685, 0.0008], ["N", 0.1684, 0.6672, 0.0121], ["N", 0.3332, 0.0003, 0.0134], ["N", 0.1638, 0.168, 0.0129], ["N", 0.3334, 0.5032, 0.0143], ["N", 0.4999, 0.8339, 0.0129], ["N", 0.4972, 0.3316, 0.0146], ["N", 0.6666, 0.6681, 0.0128], ["N", 0.8365, 0.0012, 0.0139], ["N", 0.665, 0.1619, 0.0126], ["N", 0.8303, 0.4991, 0.0148], ["N", 0.998, 0.8337, 0.0141], ["N", 0.0007, 0.3372, 0.0141], ["Ga", 0.1674, 0.6667, 0.0546], ["Ga", 0.3337, 0.0003, 0.055], ["Ga", 0.1661, 0.1668, 0.0549], ["Ga", 0.3331, 0.5007, 0.0554], ["Ga", 0.4994, 0.8333, 0.0549], ["Ga", 0.4993, 0.3329, 0.0556], ["Ga", 0.6667, 0.6667, 0.055], ["Ga", 0.8345, 0.0003, 0.0554], ["Ga", 0.6661, 0.1656, 0.0549], ["Ga", 0.8331, 0.5, 0.0558], ["Ga", 0.9997, 0.8337, 0.0554], ["Ga", 0.0005, 0.3342, 0.0554], ["N", 0.0, 0.5, 0.069], ["N", 0.1667, 0.8333, 0.069], ["N", 0.0, 0.0, 0.069], ["N", 0.1667, 0.3333, 0.069], ["N", 0.3333, 0.6667, 0.069], ["N", 0.3333, 0.1667, 0.069], ["N", 0.5, 0.5, 0.069], ["N", 0.6667, 0.8333, 0.069], ["N", 0.5, 0.0, 0.069], ["N", 0.6667, 0.3333, 0.069], ["N", 0.8333, 0.6667, 0.069], ["N", 0.8333, 0.1667, 0.069], ["Ga", 0.0, 0.5, 0.1107], ["Ga", 0.1667, 0.8333, 0.1107], ["Ga", 0.0, 0.0, 0.1107], ["Ga", 0.1667, 0.3333, 0.1107], ["Ga", 0.3333, 0.6667, 0.1107], ["Ga", 0.3333, 0.1667, 0.1107], ["Ga", 0.5, 0.5, 0.1107], ["Ga", 0.6667, 0.8333, 0.1107], ["Ga", 0.5, 0.0, 0.1107], ["Ga", 0.6667, 0.3333, 0.1107], ["Ga", 0.8333, 0.6667, 0.1107], ["Ga", 0.8333, 0.1667, 0.1107], ["N", 0.1667, 0.6667, 0.1244], ["N", 0.3333, 1.0, 0.1244], ["N", 0.1667, 0.1667, 0.1244], ["N", 0.3333, 0.5, 0.1244], ["N", 0.5, 0.8333, 0.1244], ["N", 0.5, 0.3333, 0.1244], ["N", 0.6667, 0.6667, 0.1244], ["N", 0.8333, 1.0, 0.1244], ["N", 0.6667, 0.1667, 0.1244], ["N", 0.8333, 0.5, 0.1244], ["N", 0.0, 0.8333, 0.1244], ["N", 1.0, 0.3333, 0.1244], ["Ga", 0.1667, 0.6667, 0.1661], ["Ga", 0.3333, 1.0, 0.1661], ["Ga", 0.1667, 0.1667, 0.1661], ["Ga", 0.3333, 0.5, 0.1661], ["Ga", 0.5, 0.8333, 0.1661], ["Ga", 0.5, 0.3333, 0.1661], ["Ga", 0.6667, 0.6667, 0.1661], ["Ga", 0.8333, 1.0, 0.1661], ["Ga", 0.6667, 0.1667, 0.1661], ["Ga", 0.8333, 0.5, 0.1661], ["Ga", 0.0, 0.8333, 0.1661], ["Ga", 1.0, 0.3333, 0.1661], ["N", 0.0, 0.5, 0.1797], ["N", 0.1667, 0.8333, 0.1797], ["N", 0.0, 0.0, 0.1797], ["N", 0.1667, 0.3333, 0.1797], ["N", 0.3333, 0.6667, 0.1797], ["N", 0.3333, 0.1667, 0.1797], ["N", 0.5, 0.5, 0.1797], ["N", 0.6667, 0.8333, 0.1797], ["N", 0.5, 0.0, 0.1797], ["N", 0.6667, 0.3333, 0.1797], ["N", 0.8333, 0.6667, 0.1797], ["N", 0.8333, 0.1667, 0.1797], ["Ga", 0.0, 0.5, 0.2215], ["Ga", 0.1667, 0.8333, 0.2215], ["Ga", 0.0, 0.0, 0.2215], ["Ga", 0.1667, 0.3333, 0.2215], ["Ga", 0.3333, 0.6667, 0.2215], ["Ga", 0.3333, 0.1667, 0.2215], ["Ga", 0.5, 0.5, 0.2215], ["Ga", 0.6667, 0.8333, 0.2215], ["Ga", 0.5, 0.0, 0.2215], ["Ga", 0.6667, 0.3333, 0.2215], ["Ga", 0.8333, 0.6667, 0.2215], ["Ga", 0.8333, 0.1667, 0.2215], ["N", 0.1667, 0.6667, 0.2351], ["N", 0.3333, 1.0, 0.2351], ["N", 0.1667, 0.1667, 0.2351], ["N", 0.3333, 0.5, 0.2351], ["N", 0.5, 0.8333, 0.2351], ["N", 0.5, 0.3333, 0.2351], ["N", 0.6667, 0.6667, 0.2351], ["N", 0.8333, 1.0, 0.2351], ["N", 0.6667, 0.1667, 0.2351], ["N", 0.8333, 0.5, 0.2351], ["N", 0.0, 0.8333, 0.2351], ["N", 1.0, 0.3333, 0.2351], ["H", 0.3333, 1.0, 0.2569], ["H", 0.1667, 0.1667, 0.2569], ["H", 0.3333, 0.5, 0.2569], ["H", 0.5, 0.8333, 0.2569], ["H", 0.6667, 0.6667, 0.2569], ["H", 0.6667, 0.1667, 0.2569], ["H", 0.8333, 0.5, 0.2569], ["H", 0.0, 0.8333, 0.2569], ["H", 1.0, 0.3333, 0.2569], ["O", 0.2701, 0.6003, 0.8601], ["O", 0.6262, 0.2129, 0.8697], ["O", 0.4183, 0.6795, 0.6918], ["Hf", 0.5795, 0.2589, 0.778], ["Ca", 0.2948, 0.3687, 0.7911], ["Hf", 0.0069, 0.3599, 0.9382], ["O", 0.902, 0.2488, 0.6889], ["O", 0.3047, 0.0812, 0.6898], ["Hf", 0.8904, 0.9035, 0.7115], ["O", 0.569, 0.0899, 0.7561], ["O", 0.1798, 0.1151, 0.7969], ["O", 0.4317, 0.8852, 0.8625], ["Hf", 0.7845, 0.1955, 0.8843], ["Ca", 0.305, 0.2685, 0.7159], ["O", 0.3784, 0.219, 0.8538], ["O", 0.7997, 0.3115, 0.8023], ["O", 0.4933, 0.9797, 0.6358], ["Hf", 0.0292, 0.2981, 0.7251], ["O", 0.769, 0.6201, 0.8057], ["O", 0.1491, 0.844, 0.9616], ["O", 0.1518, 0.2524, 0.7509], ["O", 0.1607, 0.8884, 0.9095], ["O", 0.2357, 0.9544, 0.845], ["O", 0.9004, 0.0653, 0.7351], ["Hf", 0.4491, 0.0668, 0.8486], ["O", 0.5908, 0.8572, 0.7495], ["O", 0.8379, 0.8558, 0.9123], ["Ca", 0.1871, 0.7691, 0.871], ["Ca", 0.6968, 0.0704, 0.7205], ["Hf", 0.505, 0.9174, 0.7807], ["O", 0.4911, 0.5074, 0.6392], ["O", 0.847, 0.6599, 0.6349], ["O", 0.8737, 0.8723, 0.7922], ["Hf", 0.7813, 0.4734, 0.9372], ["O", 0.4699, 0.482, 0.963], ["O", 0.8787, 0.1778, 0.9622], ["Hf", 0.174, 0.4102, 0.8739], ["Hf", 0.8051, 0.3375, 0.6646], ["Hf", 0.5145, 0.8386, 0.6624], ["O", 0.7398, 0.4474, 0.7604], ["O", 0.1758, 0.3739, 0.9612], ["O", 0.9811, 0.975, 0.9587], ["Hf", 0.319, 0.0104, 0.9388], ["Hf", 0.4545, 0.7339, 0.8386], ["Ca", 0.6991, 0.6647, 0.6616], ["O", 0.4869, 0.9661, 0.6897], ["O", 0.1807, 0.3647, 0.691], ["O", 0.6927, 0.8443, 0.6954], ["O", 0.8471, 0.6573, 0.9612], ["O", 0.7318, 0.6893, 0.7352], ["O", 0.0457, 0.0898, 0.6895], ["O", 0.6841, 0.0128, 0.9119], ["O", 0.312, 0.1494, 0.9614], ["Hf", 0.1393, 0.9978, 0.6616], ["Hf", 0.3472, 0.5038, 0.6657], ["O", 0.4618, 0.9644, 0.9574], ["O", 0.3249, 0.826, 0.7553], ["Hf", 0.533, 0.8455, 0.9354], ["O", 0.3745, 0.5797, 0.7554], ["O", 0.3297, 0.3798, 0.8979], ["O", 0.4391, 0.5584, 0.8205], ["O", 0.1626, 0.858, 0.6386], ["Hf", 0.8594, 0.0265, 0.9337], ["Hf", 0.9152, 0.4353, 0.769], ["O", 0.8491, 0.1805, 0.6374], ["Hf", 0.6956, 0.6638, 0.8939], ["Hf", 0.8638, 0.7043, 0.7694], ["Hf", 0.0118, 0.0549, 0.7707], ["Hf", 0.476, 0.1179, 0.6624], ["O", 0.3458, 0.7414, 0.8049], ["O", 0.1516, 0.283, 0.8401], ["O", 0.6194, 0.4899, 0.8658], ["O", 0.9186, 0.1158, 0.8002], ["O", 0.083, 0.4445, 0.7958], ["O", 0.014, 0.6505, 0.7712], ["Hf", 0.1724, 0.0963, 0.8383], ["Hf", 0.809, 0.934, 0.8288], ["O", 0.5019, 0.3546, 0.8023], ["O", 0.6821, 0.8795, 0.9611], ["O", 0.9731, 0.3623, 0.8632], ["O", 0.4215, 0.1336, 0.9065], ["O", 0.8308, 0.4986, 0.6865], ["Hf", 0.538, 0.685, 0.7266], ["O", 0.5273, 0.6805, 0.913], ["O", 0.6567, 0.8275, 0.6378], ["O", 0.0922, 0.493, 0.7397], ["O", 0.9782, 0.8326, 0.6837], ["O", 0.0026, 0.8948, 0.7457], ["O", 0.969, 0.4689, 0.6388], ["O", 0.4842, 0.4908, 0.6991], ["O", 0.8543, 0.2735, 0.7437], ["Hf", 0.2311, 0.6314, 0.7688], ["O", 0.6389, 0.2812, 0.637], ["O", 0.6122, 0.8849, 0.8129], ["O", 0.1862, 0.3571, 0.6367], ["O", 0.6575, 0.3305, 0.9629], ["O", 0.6145, 0.4749, 0.9174], ["Ca", 0.6502, 0.4276, 0.7161], ["O", 0.6655, 0.7488, 0.8544], ["Hf", 0.0206, 0.212, 0.6591], ["Hf", 0.3546, 0.5013, 0.9356], ["Ca", 0.0097, 0.6632, 0.6627], ["O", 0.373, 0.6785, 0.9579], ["O", 0.1707, 0.4887, 0.9136], ["Hf", 0.596, 0.5248, 0.8257], ["O", 0.4569, 0.2492, 0.7456], ["O", 0.9669, 0.4892, 0.9611], ["O", 0.8406, 0.3527, 0.9145], ["O", 0.3294, 0.1453, 0.638], ["O", 0.9791, 0.9724, 0.8501], ["O", 0.8749, 0.6486, 0.9058], ["O", 0.3523, 0.6689, 0.6402], ["Ca", 0.3756, 0.0107, 0.7282], ["Hf", 0.9852, 0.8133, 0.9334], ["O", 0.0266, 0.0524, 0.6354], ["Hf", 0.4744, 0.3172, 0.8903], ["Hf", 0.9447, 0.2817, 0.8224], ["O", 0.6246, 0.2334, 0.6909], ["O", 0.4983, 0.0808, 0.8078], ["O", 0.9664, 0.1959, 0.9087], ["O", 0.8069, 0.1021, 0.8491]]}, "definitions": "The barrier for holes is the channel's valence edge less the insulator's, and that for electrons is the insulator's conduction edge less the channel's. By our own rule, the glass's valence edge passes over one filled level for every 20 anions, which in oxides usually puts it 0.2 to 0.7 eV under the highest, and with nitrogen can put it further. Its conduction edge passes over up to as many empty levels that are spread over fewer than ten atoms.", "notes_on_the_results": {"known_limit": "Against 12 measured cases on GaN and SiC, ten of this method's conduction edges were within about 0.8 eV, as often high as low. MgO's was about 3 eV too low, and that of an oxide of Al and Ti 1.5 eV too high. So a change in the barrier for electrons between insulators was no better than predicting none. "}, "run_times": ["r²SCAN and HSE06 on the channel's crystal (4 atoms): 11 s on 16 vCPUs (Intel Xeon).", "melt, quench and vibrations of the glass with PET-MAD, 6 runs (98 atoms): 2,226 to 2,984 s each on 4 vCPUs (AMD EPYC).", "r²SCAN relaxation of the glass in the DFT code, 6 runs (98 atoms): 132 to 1,008 s each on 16 vCPUs (AMD EPYC, Intel Xeon).", "levels of the glass in the DFT code, once with HSE06 and twice with dielectric-dependent PBE0, 6 runs (98 atoms): 414 to 530 s each on 16 vCPUs (AMD EPYC).", "melt and quench of the insulator on the channel with PET-MAD, 10 runs (289 atoms): 1,021 to 2,024 s each on 16 vCPUs (AMD EPYC, Intel Xeon).", "r²SCAN relaxation of the stack in the DFT code, 10 runs (379 atoms): 470 to 674 s each on 16 vCPUs (AMD EPYC, Intel Xeon)."]}